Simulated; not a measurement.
{"formula": "Ba3Mg3Ag8", "space_group": "Immm", "property": "orbital make-up of the electronic states", "method": {"name": "r²SCAN, with Löwdin's projections of the states", "program": "our DFT code", "known_error": "In our tests on 61 crystals, our DFT code and VASP agreed within 0.05 eV on a centre and 1 point on a share nine times in ten, but another choice of orbitals often changes a share by 10 to 60% of itself, and typically moves a centre by 0.1 eV, or by 0.3 for an early metal's d and 0.7 for a metal's p."}, "notes": ["Our DFT code projects the states on free atoms' orbitals, made orthogonal by Löwdin's method, and our own script averages over energy, so counts and shares are approximate.", "A shell's centre is the mean energy of the middle 80% of its filled states, over all its element's atoms, and its marks are the means around their 10% and 90% points. Its count includes its share of the bonds, so a formally empty shell has one too.", "Energies are from the Fermi level, and states are counted down to −12 eV, or −17 for Ba 5p. A shell may have gaps between its marks, so its centre is a mean and needn't be a level. Weight in a distant band can pull a mark far out, and the centre too.", "Densities of states are of both spins, and are converged to about 5%, except beside narrow peaks and in dips. Those at the Fermi level are averaged over about 0.1 eV, so beside a steep edge they take in its tail.", "The empty d shell of Ba is projected on for the shares, and not for the counts.", "The d shell of Ba is wide enough to take in part of the neighbours' states, so its weight at the Fermi level can be too high.", "These states are calculated without spin–orbit coupling, which would split Ba 5p."], "caution": "Some of these results are doubtful; see the notes after them.", "values": {"filled_shells": {"Ba 5p": {"electrons_per_atom": 6.0, "centre_eV": -13.97, "lower_mark_eV": -14.3, "upper_mark_eV": -13.8}, "Ag 4d": {"electrons_per_atom": 9.9, "centre_eV": -4.94, "lower_mark_eV": -5.6, "upper_mark_eV": -4.2}}, "states_at_the_fermi_level_per_eV_per_atom": 0.47, "mean_states_per_eV_per_atom_in_ranges_from_the_fermi_level": {"−1.5 to 0 eV": 0.33, "−0.3 to 0 eV": 0.36, "0 to 0.3 eV": 0.49, "0 to 1.5 eV": 0.55}, "shares_at_the_fermi_level_percent": {"Ba 5d": 36, "Ag 4d": 4, "the rest": 60}, "states_at_the_fermi_level_per_eV_per_atom_of_its_element": {"Ba 5d": 0.8, "Ag 4d": 0.03}}, "structure": {"cell": {"a": 4.893, "b": 9.975, "c": 14.546}, "sites": [["Ba", "2a", 0, 0, 0], ["Ba", "4i", 0, 0, 0.2908], ["Mg", "2d", 0.5, 0, 0.5], ["Mg", "4h", 0, 0.2007, 0.5], ["Ag", "8l", 0, 0.2861, 0.1285], ["Ag", "8l", 0, 0.3519, 0.3361]], "relaxed_in": "r²SCAN", "starting_structure": "a calculated one from the Alexandria database"}, "ground_state": {"method": "r²SCAN", "program": "our DFT code", "energy_above_hull_meV_per_atom": 53, "magnetic_order": "none"}, "notes_on_the_results": {"notes": ["Within 1.5 eV of the Fermi level the density of states, per eV and atom and averaged over about 0.1 eV, is highest (0.68) at +0.60 eV. Within 1.5 eV of the Fermi level it is lowest (0.27) at −1.10 eV.", "The rest of the states lies in shells that aren't named, such as most elements' outer s, or in no orbital, as between the atoms. At the Fermi level it is so large that the named shells are a poor description. Most metals' empty p shells aren't projected on, so their neighbours' counts and shares take in part of that weight."]}, "run_times": {"this_property": ["Our DFT code, r²SCAN single point with density of states, 2 runs (14 atoms, 8×8×8 k-mesh, 15×15×15 k-mesh for the density of states): 99 s to 3.2 min each on 16 vCPUs.", "Of these, the runs added for the analysis of the shells (methods run: r²SCAN) used 26 vCPU-minutes.", "Of these, the runs added for the analysis of the Fermi level (methods run: r²SCAN) used 51 vCPU-minutes.", "A calculation may also rest on runs that weren't added for it."]}}